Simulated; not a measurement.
{"material": "amorphous SiO₂/largely crystalline HfO₂ with an oxide layer of 50% Pr and 50% Ti, at 3.6×10¹⁴ cations/cm²", "family": "thinner and thicker dipole layers between amorphous silica and largely crystalline hafnia", "design": {"dopant": "Pr", "codopant": "Ti", "share": 50, "cations": 4}, "added_cations_1e14_per_cm2": {"Pr": 1.81, "Ti": 1.81}, "method": "Learned potentials made this structure. NEP89 quenched the two films, and PET-MAD relaxed them, and then, with every mass set to 25 u, melted the middle of the stack at 5000 K, held it at 3200 K for 4.5 ps, cooled it to 1400 K in 9 ps and then to 100 K, and relaxed it. r²SCAN in our DFT code at 500 eV (PAW, Γ point, dipole correction) then relaxed it for up to 12 steps, towards 0.12 eV/Å. Atoms tagged 0 stayed where the potentials put them, and those tagged 2 moved as one body. The undoped stacks' and crystalline oxides' values were calculated beforehand in our DFT code, with the same PAW files. A threshold shift is the vacuum step of a blank, which is the same stack with a layer of HfO₂, less this stack's. The learned potential is poor for open 4f shells, so it melted La in place of Pr, and only the DFT relaxation tells the two apart. There Pr is trivalent, with its 4f electrons held in the core, so their levels are left out of the gap. The blank's layer has as many cations as this one. What HSE06 adds to the blank is taken from a blank with eight. No cell was tested for whether bonds still join the silica to the hafnia.", "check_against_measurements": "At this dose the method failed its check. With La, Al and Y, mean shifts from the blank were 0.165 V off, where predicting no shift gives 0.166, though the three came out in the measured order. From the stack with no layer, which wasn't the check's zero, they were 0.05 V off. The measured values were interpolated or scaled from other doses, and the other elements and quantities are unchecked at this one. No measured shift was compared for Pr. Measured with Ti alone, in other stacks: about +0.25 V for 1 nm of its oxide (Maeng et al., Applied Physics Letters 96, 082905, 2010).", "limits": "There is no silicon channel, gate metal or fixed charge, and the layer was put at the interface by hand. The potentials have no explicit long-range electrostatics. PET-MAD's energies favour large dipoles more than r²SCAN's do, so it probably exaggerates differences between layers. The slab's free faces can set its gap. The melt's height is fixed by an assumed volume for each oxide, which the added thickness mostly repeats.", "note": "This is one small glass. Its step scatters from glass to glass by 0.6 to 1.2 V, depending on the layer, so only the mean of many is a prediction. A state's shares are as our DFT code divides it among the atoms, and another division would give other shares.", "caution": "Some of these results are doubtful; see the notes after them.", "zero_of_the_shifts": "The blank only adds HfO₂ to HfO₂, which should shift nothing, yet its vacuum step lies 0.21 ± 0.05 V from that of the stack with no layer, for an unknown cause. So the zero of these shifts is unsure by about that much, and those from the blank were mostly more negative than the measured ones.", "threshold_shift_of_all_cells_V": {"mean": -0.266, "standard_error": 0.067, "cells": 128, "mean_from_the_stack_with_no_layer": -0.053}, "r2SCAN": {"vacuum_step_hafnia_less_silica_eV": -0.686, "slab_gap_eV": 2.911, "highest_filled_state_shares": {"O": 0.94, "Si": 0.0, "Hf": 0.05, "Pr": 0.0, "Ti": 0.0}, "lowest_empty_state_shares": {"O": 0.19, "Si": 0.0, "Hf": 0.04, "Pr": 0.0, "Ti": 0.76}, "threshold_shift_V": -0.857, "largest_force_left_eV_per_angstrom": 0.984, "dopants": {"Pr": {"effective_coordination_number": 5.14, "oxygen_bond_angstrom": 2.389, "share_of_its_oxygens_on_Si": 0.45, "share_of_its_oxygens_on_Hf": 0.64}, "Ti": {"effective_coordination_number": 5.07, "oxygen_bond_angstrom": 1.922, "share_of_its_oxygens_on_Si": 0.45, "share_of_its_oxygens_on_Hf": 0.64}}, "Si_O_Si_bridges": 42, "oxygens_on_one_Si": 12, "O_O_bonds": 0}, "structure_from_the_learned_potentials": {"cell_angstrom": [10.5, 10.5, 28.0], "elements": "O Si Si Si O O O Si O O O O O O O Si O O Si Si O O Si O O Si O O Si O Si O Si O Si O O O Si O O O O O Si Si O O O Si O O O O Si O O Si O O O O O Si O Si O Si Si Si O O O O O Hf O Hf O O Hf Hf Hf Hf Hf O O O Hf O O O O Hf O Hf O O O O O O O O O O O O O Hf O Hf Hf O Hf Hf O O O O Hf Hf O O O Hf O O Hf O Hf Hf Hf O O O Hf O O O O Hf O O Pr Ti O O Ti O O O Pr O O", "tags": "11101010011010101100010010001110100001111110111101101010100001010011101011112111111121212122222122121222122212212221111121112221112222112212212111111111111", "positions_angstrom": [[1.414, 7.757, 13.248], [6.907, 9.705, 10.436], [0.722, 8.944, 12.351], [6.634, 8.382, 7.525], [5.975, 4.381, 11.609], [3.826, 2.789, 8.84], [8.182, 9.436, 11.416], [9.465, 2.589, 8.293], [0.504, 2.255, 7.829], [9.92, 9.407, 13.3], [0.164, 8.318, 10.926], [0.215, 10.23, 7.786], [5.672, 9.15, 11.43], [9.564, 5.928, 6.105], [6.638, 0.764, 10.509], [0.152, 10.073, 6.151], [2.261, 5.114, 11.512], [6.586, 7.838, 16.34], [8.408, 1.641, 5.856], [4.251, 2.934, 7.3], [5.741, 6.997, 7.527], [10.027, 7.783, 17.168], [5.97, 5.375, 7.448], [7.142, 5.053, 6.384], [6.352, 6.754, 10.851], [5.689, 0.572, 6.118], [8.088, 7.968, 6.982], [10.138, 7.206, 8.416], [9.453, 2.541, 11.412], [3.939, 7.209, 11.784], [5.808, 5.313, 10.3], [8.391, 1.663, 7.491], [3.329, 1.631, 9.878], [6.766, 9.087, 8.967], [2.854, 0.858, 6.164], [1.548, 0.157, 5.492], [4.211, 0.313, 5.448], [1.688, 1.308, 9.888], [0.399, 7.113, 9.866], [2.077, 3.859, 16.354], [4.248, 5.502, 9.89], [7.762, 0.298, 13.952], [3.724, 2.192, 11.37], [4.683, 4.481, 7.001], [8.682, 10.314, 12.704], [5.517, 7.612, 11.984], [6.197, 7.428, 13.448], [9.246, 2.316, 9.846], [3.076, 2.492, 6.239], [1.527, 6.378, 14.026], [2.038, 6.989, 9.748], [6.43, 4.784, 8.884], [9.502, 1.131, 12.156], [9.149, 4.119, 7.896], [5.659, 7.35, 15.037], [2.651, 0.53, 7.774], [1.698, 10.146, 12.11], [9.586, 7.378, 6.882], [9.504, 0.503, 5.457], [8.792, 3.213, 5.457], [6.974, 1.133, 5.267], [4.143, 0.256, 9.997], [6.045, 9.573, 6.612], [6.848, 3.463, 12.61], [5.433, 1.809, 7.155], [8.686, 4.574, 6.402], [10.379, 5.746, 10.639], [0.684, 4.878, 11.742], [3.116, 6.263, 10.734], [1.196, 0.878, 8.408], [0.418, 5.312, 13.322], [10.424, 8.464, 5.985], [8.321, 2.341, 19.073], [3.004, 0.185, 17.435], [0.39, 2.642, 14.343], [3.456, 9.83, 15.653], [10.12, 1.268, 20.917], [3.365, 9.26, 18.664], [6.761, 2.29, 16.561], [4.293, 8.152, 14.928], [0.164, 4.164, 15.5], [1.486, 6.841, 17.53], [6.773, 4.328, 16.247], [9.802, 9.208, 18.603], [6.62, 5.047, 22.306], [2.845, 8.173, 16.982], [4.871, 8.999, 22.67], [4.88, 2.428, 19.072], [4.871, 7.631, 21.2], [8.732, 5.229, 15.767], [3.115, 3.797, 20.72], [6.619, 6.515, 20.911], [10.123, 3.797, 20.723], [10.119, 5.046, 22.309], [3.118, 1.268, 20.915], [10.068, 3.238, 18.613], [4.867, 3.75, 22.671], [1.372, 8.996, 22.672], [0.05, 0.188, 17.679], [10.119, 6.516, 20.916], [5.329, 10.211, 18.582], [1.372, 3.749, 22.683], [1.369, 0.939, 22.733], [8.369, 0.942, 22.731], [1.817, 0.145, 14.878], [8.366, 6.194, 22.73], [6.627, 3.795, 20.723], [4.871, 0.94, 22.725], [8.268, 7.652, 18.979], [4.87, 2.381, 21.199], [6.627, 9.044, 20.717], [3.752, 4.372, 15.33], [1.369, 7.631, 21.197], [1.368, 6.192, 22.73], [8.37, 7.633, 21.198], [5.91, 1.41, 14.565], [7.384, 5.29, 17.892], [1.33, 8.173, 19.079], [2.615, 5.506, 18.419], [1.436, 2.68, 19.012], [10.12, 10.293, 22.303], [3.228, 3.652, 18.467], [4.498, 0.326, 13.347], [6.866, 3.605, 14.236], [3.121, 6.517, 20.915], [6.622, 10.296, 22.302], [10.122, 9.045, 20.716], [5.251, 0.159, 15.887], [6.53, 8.569, 18.289], [4.819, 7.787, 19.04], [1.369, 2.384, 21.206], [8.372, 2.385, 21.204], [3.119, 10.292, 22.302], [8.375, 3.751, 22.681], [6.173, 2.01, 12.543], [0.978, 6.26, 15.553], [3.118, 5.045, 22.307], [6.623, 1.267, 20.912], [10.287, 5.208, 17.965], [4.871, 6.193, 22.733], [8.373, 8.999, 22.673], [6.528, 1.358, 18.37], [3.119, 9.044, 20.715], [5.503, 5.709, 15.289], [10.175, 0.664, 15.561], [8.836, 6.22, 17.374], [8.369, 3.54, 12.052], [4.214, 2.687, 14.527], [5.049, 0.722, 11.595], [2.939, 5.643, 14.03], [7.892, 10.16, 18.214], [4.734, 4.084, 17.061], [2.2, 1.606, 13.097], [9.823, 2.826, 16.703], [0.396, 3.294, 11.616]]}, "structure_after_r2SCAN": {"cell_angstrom": [10.5, 10.5, 28.0], "elements": "O Si Si Si O O O Si O O O O O O O Si O O Si Si O O Si O O Si O O Si O Si O Si O Si O O O Si O O O O O Si Si O O O Si O O O O Si O O Si O O O O O Si O Si O Si Si Si O O O O O Hf O Hf O O Hf Hf Hf Hf Hf O O O Hf O O O O Hf O Hf O O O O O O O O O O O O O Hf O Hf Hf O Hf Hf O O O O Hf Hf O O O Hf O O Hf O Hf Hf Hf O O O Hf O O O O Hf O O Pr Ti O O Ti O O O Pr O O", "tags": "11101010011010101100010010001110100001111110111101101010100001010011101011112111111121212122222122121222122212212221111121112221112222112212212111111111111", "positions_angstrom": [[1.297, 7.753, 13.279], [6.81, 9.647, 10.457], [0.59, 8.887, 12.338], [6.634, 8.382, 7.525], [5.846, 4.278, 11.562], [3.826, 2.789, 8.84], [8.068, 9.356, 11.441], [9.465, 2.589, 8.293], [0.504, 2.255, 7.829], [9.805, 9.373, 13.304], [0.007, 8.157, 10.978], [0.215, 10.23, 7.786], [5.562, 9.058, 11.414], [9.564, 5.928, 6.105], [6.524, 0.698, 10.548], [0.152, 10.073, 6.151], [2.188, 5.009, 11.436], [6.429, 7.404, 16.383], [8.408, 1.641, 5.856], [4.251, 2.934, 7.3], [5.741, 6.997, 7.527], [9.482, 7.709, 16.945], [5.97, 5.375, 7.448], [7.142, 5.053, 6.384], [6.292, 6.677, 10.896], [5.689, 0.572, 6.118], [8.088, 7.968, 6.982], [10.138, 7.206, 8.416], [9.333, 2.476, 11.397], [3.852, 7.1, 11.814], [5.747, 5.262, 10.288], [8.391, 1.663, 7.491], [3.305, 1.629, 9.867], [6.766, 9.087, 8.967], [2.854, 0.858, 6.164], [1.548, 0.157, 5.492], [4.211, 0.313, 5.448], [1.665, 1.324, 9.882], [0.347, 7.044, 9.859], [1.711, 3.661, 16.248], [4.2, 5.486, 9.841], [7.657, 0.248, 13.966], [3.648, 2.139, 11.38], [4.683, 4.481, 7.001], [8.558, 10.257, 12.706], [5.418, 7.527, 11.999], [6.029, 7.364, 13.486], [9.176, 2.268, 9.825], [3.076, 2.492, 6.239], [1.245, 6.313, 13.942], [1.987, 6.983, 9.779], [6.43, 4.784, 8.884], [9.382, 1.058, 12.126], [9.149, 4.119, 7.896], [5.456, 7.153, 15.041], [2.651, 0.53, 7.774], [1.546, 10.072, 11.976], [9.586, 7.378, 6.882], [9.504, 0.503, 5.457], [8.792, 3.213, 5.457], [6.974, 1.133, 5.267], [4.069, 0.219, 9.976], [6.045, 9.573, 6.612], [6.692, 3.363, 12.586], [5.433, 1.809, 7.155], [8.686, 4.574, 6.402], [10.334, 5.599, 10.45], [0.598, 4.794, 11.612], [3.052, 6.191, 10.718], [1.196, 0.878, 8.408], [0.197, 5.329, 13.101], [10.424, 8.464, 5.985], [7.636, 2.115, 18.879], [2.528, 0.136, 17.297], [0.155, 2.627, 14.219], [3.165, 9.801, 15.603], [9.413, 1.034, 20.728], [2.723, 9.128, 18.512], [6.394, 2.196, 16.409], [4.2, 8.112, 15.124], [-0.221, 4.081, 15.422], [0.971, 6.7, 17.374], [6.401, 4.183, 16.223], [9.167, 9.064, 18.433], [5.913, 4.813, 22.116], [2.252, 8.144, 16.774], [4.164, 8.765, 22.481], [4.178, 2.178, 18.853], [4.164, 7.397, 21.01], [8.276, 5.22, 15.567], [2.409, 3.562, 20.53], [5.913, 6.281, 20.722], [9.416, 3.562, 20.533], [9.412, 4.811, 22.119], [2.411, 1.033, 20.725], [9.208, 3.326, 18.431], [4.16, 3.516, 22.481], [0.666, 8.762, 22.482], [-0.47, -0.016, 17.557], [9.412, 6.281, 20.726], [4.676, 9.955, 18.508], [0.665, 3.515, 22.493], [0.662, 0.704, 22.543], [7.663, 0.708, 22.542], [1.602, 0.122, 14.725], [7.659, 5.96, 22.54], [5.92, 3.56, 20.533], [4.164, 0.706, 22.535], [7.689, 7.422, 18.831], [4.164, 2.147, 21.009], [5.92, 8.81, 20.527], [3.422, 4.237, 15.291], [0.662, 7.396, 21.007], [0.662, 5.958, 22.54], [7.664, 7.398, 21.008], [5.676, 1.381, 14.552], [7.339, 4.806, 17.851], [0.69, 7.974, 18.913], [2.154, 5.383, 18.201], [0.646, 2.692, 18.799], [9.413, 10.058, 22.113], [2.531, 3.46, 18.291], [4.335, 0.19, 13.363], [6.654, 3.481, 14.204], [2.415, 6.282, 20.726], [5.915, 10.062, 22.112], [9.415, 8.811, 20.526], [4.959, 0.227, 16.037], [5.918, 8.348, 18.3], [4.133, 7.572, 18.856], [0.662, 2.149, 21.017], [7.665, 2.151, 21.014], [2.412, 10.058, 22.112], [7.668, 3.516, 22.491], [6.01, 1.906, 12.535], [0.558, 6.143, 15.401], [2.412, 4.811, 22.117], [5.917, 1.033, 20.722], [9.913, 5.2, 17.624], [4.165, 5.958, 22.543], [7.666, 8.765, 22.483], [5.819, 1.115, 18.1], [2.412, 8.81, 20.525], [5.171, 5.535, 15.147], [9.954, 0.633, 15.449], [8.35, 6.217, 17.102], [8.221, 3.436, 12.04], [3.954, 2.591, 14.428], [4.912, 0.619, 11.617], [2.65, 5.588, 14.048], [7.242, 9.941, 18.106], [4.374, 4.0, 17.0], [1.964, 1.558, 12.975], [9.344, 2.729, 16.508], [0.295, 3.207, 11.569]]}, "notes_on_the_results": {"known_limit": "Where our DFT code holds a lanthanide's 4f shell in the core, it uses pslibrary's PAW files with an added f projector. That projector was set by agreement with VASP, so a repeat in VASP isn't wholly independent. "}, "run_times": ["melt and quench of 2 cells with the learned potential PET-MAD, 64 runs (155 atoms): 2,982 to 7,378 s each on 4 vCPUs (AMD EPYC, Intel Xeon).", "r²SCAN relaxation in our DFT code, 128 runs (155 atoms): 131 to 1,157 s each on 16 vCPUs (AMD EPYC, Intel Xeon).", "HSE06 single point in our DFT code, 4 runs (155 atoms): 582 to 663 s each on 16 vCPUs (AMD EPYC)."]}